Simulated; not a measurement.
{"formula": "HoCoO3", "space_group": "Pnma", "property": "the gap in a hybrid whose share of exact exchange follows the crystal's screening", "method": {"name": "a dielectric-dependent hybrid, starting from the crystal as relaxed in r²SCAN+U (U = 2.3 eV on Co)", "program": "dft", "run_in": "DD-r²SCANH", "in_general": "DD-r²SCANH is r²SCAN with a share 1/ε∞ of exact exchange at every range. Elements beyond Ni bring spin–orbit coupling, except beside some lanthanides. Zero-point motion, narrowing wide gaps by up to 1 eV, is omitted. Allowing for both, over 39 solids (Riemelmoser et al., 2026, Nat. Commun. 17, 8323) its mean error was 0.1 eV for gaps under 4.5 eV and 0.4 above. HSE06 rivals it only below 2 eV. The DFT code gives the permittivity and the levels, and our own scripts find the band edges among them.", "caveats": ["If this gap lies between the filled and the empty d levels of Co, a hybrid may overstate it, since in pyrite HSE06 sets such levels over 1 eV farther apart than GW does (Zhang and Jiang, 2021, Front. Chem. 9, 747972).", "This hybrid has no fitted number, but its authors chose r²SCAN as its base by agreement with measured band gaps, and this crystal may have been among those compared.", "Our PAW files hold the 4f electrons of Ho in the core, as those of a trivalent ion, so its 4f moments and levels are left out unless a method treats that shell by name."]}, "notes": ["If this gap lies between the filled and the empty d levels of Co, a hybrid may overstate it, since in pyrite HSE06 sets such levels over 1 eV farther apart than GW does (Zhang and Jiang, 2021, Front. Chem. 9, 747972).", "The 4f electrons of Ho are held in the core, so this is the gap between the other bands, and any 4f level inside it is missed. The hybrid's stated error wasn't measured on such crystals.", "The DFT code can't include spin–orbit coupling with that core."], "values": {"band_gap_by_DD-r²SCANH_in_eV": 2.82, "excess_of_the_least_direct_gap_over_the_band_gap_by_DD-r²SCANH_in_eV": 0.03, "electronic_permittivity_by_r²SCAN": 8.09}, "structure": {"cell": {"a": 5.403, "b": 7.334, "c": 5.105}, "sites": [["Ho", "4c", 0.0714, 0.25, 0.4805], ["Co", "4a", 0, 0, 0], ["O", "4c", 0.4725, 0.25, 0.6], ["O", "8d", 0.1991, 0.5503, 0.6935]], "relaxed_in": "r²SCAN+U (U = 2.3 eV on Co)", "starting_structure": "a measured one from the Crystallography Open Database"}, "notes_on_the_results": {"notes": ["The DFT code calculated the crystal as relaxed in r²SCAN+U, with no atom moved, in the dielectric-dependent hybrid DD-r²SCANH, which here is r²SCAN with 12.4% exact exchange at every range.", "That share is the inverse of the electronic permittivity, which by perturbation theory in r²SCAN is 8.09, the mean of the principal values 7.89, 7.92 and 8.45.", "Band gap in DD-r²SCANH, without spin–orbit coupling: 2.82 eV, indirect, from the zone-boundary point k = (0.5, 0, 0.5) to Γ. The least direct gap is 2.85 eV, at a point near k = (0, 0.1, 0). Here k is in the reciprocal axes of the conventional cell.", "With no exact exchange and no spin–orbit coupling, r²SCAN gives this structure a gap of 1.06 eV."]}, "run_times": {"this_calculation": ["r²SCAN single point, 2 runs (20 atoms): 8 s (54 k-points) and 17 s (200 k-points) on 4 vCPUs (AMD EPYC).", "r²SCAN single point with band energies (20 atoms, 54 k-points, bands at 80 k-points): 6 s on 16 vCPUs (AMD EPYC).", "r²SCAN single point with band energies (20 atoms, 54 k-points, bands at 24 k-points): 10 s on 4 vCPUs (AMD EPYC).", "r²SCAN DFPT permittivity and Born charges with their ground state (20 atoms, 120 k-points, 480-point k-mesh for the field's response in a reduced basis): 4.0 min on 16 vCPUs (AMD EPYC).", "r²SCAN-based global hybrid single point with band energies (20 atoms, 90 k-points, bands at 8 k-points): 4.5 min on 16 vCPUs (AMD EPYC).", "Together these used 2.3 vCPU-hours."]}}